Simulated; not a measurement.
{"formula": "YO(OH)", "space_group": "P2_1/m", "property": "surface energy and band edges", "of": {"face": "(0 0 1)", "termination": "O, with H at 0.09 Å beneath it as cut"}, "method": {"name": "r²SCAN on a slab, with HSE06 for the band edges that are marked so", "program": "dft", "known_error": "In our tests on ten faces, ionisation energies were on average 0.4 eV off in HSE06 and 0.8 in r²SCAN, and up to 1.1 and 1.7 too low (MgO), and seven faces' affinities 0.3 and 0.4 eV off on average, and up to 0.9 and 1.2; the surface energy is untested."}, "notes": ["The cut breaks 12.8 Y–O (2.36 Å) bonds per nm², for the two new faces together.", "The slab is bare and stoichiometric. A learned potential (PET-OMat) chose its cut and starting positions, from which r²SCAN relaxed it, with its middle held. A reconstruction may have been missed.", "The remaining notes are on the crystal's structure and ground state.", "The gap in r²SCAN is typically 20 to 30% too narrow, by our tests."], "caution": "Some of these results are doubtful; see the notes after them.", "structure": {"cell": {"a": 4.302, "b": 3.639, "c": 5.965, "beta": 108.96}, "sites": [["Y", "2e", 0.1681, 0.25, 0.3111], ["O", "2e", 0.734, 0.25, 0.4493], ["O", "2e", 0.7497, 0.25, 0.9381], ["H", "2e", 0.5198, 0.25, 0.9219]], "relaxed_in": "r²SCAN", "starting_structure": "a calculated one from the Materials Project", "slab": {"atoms": 32, "thickness_A": 22.6, "surface_cell": {"a": 3.64, "b": 4.3, "gamma": 90.0}}}, "values": {"surface_energy_J_per_m2": 0.42, "ionisation_energy_eV": 4.87, "electron_affinity_eV": 0.09, "ionisation_energy_hse06_eV": 5.57, "electron_affinity_hse06_eV": -0.21, "tensile_surface_stress_averaged_over_directions_N_per_m": 1.0, "outer_atoms_move_out_from_slab_middle_A": {"O": 0.01}}, "ground_state": {"method": "r²SCAN", "program": "dft", "energy_above_hull_meV_per_atom": 0, "magnetic_order": "none"}, "notes_on_the_results": {"notes": ["Relaxing moves H atoms by up to 2.1 Å, so the values are of a face that has rearranged, and may no longer end as it was cut.", "The slab's lowest empty level lies 0.5 eV below the crystal's conduction band. It isn't counted as a state of the face, since it is bound by under 0.7 eV, if at all, and so probably spreads into the vacuum.", "The remaining notes are on the crystal's structure and ground state.", "Learned potentials relaxed some other structures of this formula and put them higher, and DFT didn't calculate them, so one may still be lower."]}, "run_times": {"this_property": ["The learned potential PET-OMat, first guess at the structure, which DFT may not use (8 atoms): 6 s on 4 vCPUs (AMD EPYC).", "The learned potential PET-OMat, screening and relaxations of candidate slabs, 3 runs (at most 128 atoms): from 50 s (1 face) to 3.6 min (12 faces) on 16 vCPUs (AMD EPYC), summing to 5.6 min.", "r²SCAN relaxation in a fixed cell, 6 runs (cell with vacuum): from 7 s (24 atoms, 15 k-points, 5 steps) to 16 s (40 atoms, 15 k-points, 6 steps) on 16 vCPUs (AMD EPYC), summing to 63 s.", "r²SCAN single point, 9 runs: from 6 s (8 atoms, 150 k-points) to 20 s (24 atoms, 30 k-points, cell with vacuum) on 4 vCPUs (AMD EPYC), summing to 1.8 min.", "r²SCAN single point, 3 runs (cell with vacuum): from 8 s (32 atoms, 30 k-points) to 9 s (40 atoms, 24 k-points) on 16 vCPUs (AMD EPYC), summing to 26 s.", "r²SCAN single point with band energies, 3 runs (cell with vacuum): from 11 s (32 atoms, 30 k-points, bands at 39 k-points) to 24 s (40 atoms, 24 k-points, bands at 33 k-points) on 16 vCPUs (AMD EPYC), summing to 58 s.", "r²SCAN single point with band energies, 2 runs (8 atoms, bands at 1 k-point): 6 s (75 k-points) and 6 s (80 k-points) on 4 vCPUs (AMD EPYC).", "HSE06 single point with band energies (8 atoms, 75 k-points, bands at 4 k-points): 12 s on 16 vCPUs (AMD EPYC).", "HSE06 single point, 3 runs (24 atoms, cell with vacuum): from 19 s to 25 s (both of those: 12 k-points) on 16 vCPUs (AMD EPYC), summing to 67 s.", "Together these used 2.6 vCPU-hours.", "These runs were for 3 cuts of its faces together."]}}